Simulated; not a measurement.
{"formula": "Sr(AsF6)2", "space_group": "Pm-3m", "property": "relaxed structure and formation energy", "method": {"name": "r²SCAN", "program": "dft", "known_error": "On oxides and halides in our tests, it missed measured formation enthalpies by 0.07 eV per atom and volumes by 1% on average. Its competing phases and elements may have used any of our builds. Put on one zero, their energies agreed within 0.13 meV per atom in nine of ten, but about one magnetic run in fifty ended in another state."}, "notes": ["A learned potential took the relaxation's first steps, and DFT finished it. No distortion of lower symmetry was looked for, except any that an order of spins or orbitals brings, so the crystal may be unstable against one.", "The hull is built from a list of measured and predicted phases of these elements, in the same method. Most of those were relaxed by a learned potential and then loosely by DFT, which in a few left the potential's cell as it was.", "A label such as Sr1 counts that element's sites, in the structure's order.", "The formation energy is relative to fcc Sr (ferromagnetic in r²SCAN, unlike the real metal; the moments lower that metal by about 8 meV per Sr atom), black As (not its usual form) and F₂ molecules.", "The relaxed crystal is itself among the listed phases, one from the Materials Project.", "The gap of a halide in r²SCAN is typically 25 to 35% too narrow, by our tests."], "values": {"formation_energy_eV_per_atom": -2.631, "energy_above_hull_meV_per_atom": 93, "cohesive_energy_eV_per_atom": 3.84, "band_gap_eV": 5.78, "gap_is_direct": true, "least_direct_gap_eV": 5.78, "density_g_per_cm3": 3.24, "volume_Å3_per_atom": 15.9, "magnetic_order": "none", "dimensions_of_bonding": 3, "is_polar": false, "nearest_neighbours_Å": {"As–F": 1.69, "Sr–F": 2.64}, "neighbours": {"Sr1": "24 F at 3.48 Å", "Sr2": "8 F at 2.64 Å", "As": "6 F (3 at 1.69 and 3 at 1.79 Å) [AsF₆ octahedron, angles 86 to 95°]", "F1": "1 As at 1.79 Å and 2 Sr at 2.64 and 3.48 Å", "F2": "1 As at 1.69 Å"}, "lowest_mixture_of_other_formulas": [{"formula": "Sr(AsF6)F", "space_group": "P-1", "share_of_atoms": 0.6, "formation_energy_eV_per_atom": -2.992, "structure_is_by_analogy": true}, {"formula": "AsF5", "space_group": "P6_3/mmc", "share_of_atoms": 0.4, "formation_energy_eV_per_atom": -2.216, "structure_is_from": "the Materials Project"}], "energy_above_that_mixture_meV_per_atom": 51}, "structure": {"cell": {"a": 9.844}, "sites": [["Sr", "1a", 0, 0, 0], ["Sr", "3d", 0.5, 0, 0], ["As", "8g", 0.2521, 0.2521, 0.2521], ["F", "24m", 0.1288, 0.1288, 0.3034], ["F", "24m", 0.3639, 0.3639, 0.184]], "relaxed_in": "r²SCAN", "before_relaxation": {"source": "a calculated one from the Materials Project", "space_group": "Pm-3m", "cell": {"a": 9.942}, "sites": [["Sr", "1a", 0, 0, 0], ["Sr", "3d", 0.5, 0, 0], ["As", "8g", 0.2539, 0.2539, 0.2539], ["F", "24m", 0.129, 0.129, 0.3058], ["F", "24m", 0.3701, 0.3701, 0.1879]]}}, "notes_on_the_results": {"notes": ["Through its 24 F, Sr1 shares faces with 6 Sr and 8 As. Through its 8 F, Sr2 shares faces with 2 Sr, and corners with 8 As. Through its 6 F, As shares a face with 1 Sr, and corners with 3 Sr.", "The crystal lies 93 meV per atom above another structure of this formula, one built by analogy with a form of MnAs₂F₁₂, in space group I-42d. That structure has a formation energy of −2.724 eV per atom and 17.4 Å³ per atom, and is listed with 30 atoms in its primitive cell. On its own mesh of k-points, that structure's gap is 6.7 eV in r²SCAN.", "No moments survive from a start with parallel spins.", "The band gap is direct, at Γ."]}, "run_times": {"relaxation_and_ground_state": ["The learned potential PET-MAD, first guess at the structure, which DFT may not use (60 atoms): 11 s on 4 vCPUs (Intel Xeon).", "r²SCAN single point (60 atoms, 3×3×3 k-mesh, spin-polarised): 11 s on 16 vCPUs (AMD EPYC).", "r²SCAN relaxation, 2 runs (60 atoms): 12 s (54 k-points, 2 steps) and 24 s (3×3×3 k-mesh, 6 steps) on 16 vCPUs.", "r²SCAN single point with band energies, 2 runs (60 atoms, 3×3×3 k-mesh): 6 s (bands at 2 k-points) and 18 s (bands at 16 k-points) on 16 vCPUs (AMD EPYC).", "Together these used 20 vCPU-minutes."]}}